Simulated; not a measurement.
{"formula": "MgZrSn", "space_group": "P4/nmm", "property": "plasma frequency and Fermi velocity", "method": {"name": "r²SCAN", "program": "The DFT code and BoltzTraP2 26.3.1", "known_error": "In our tests on 28 metals, its plasma frequencies missed the measured ones by 13% in the median and were mostly too high, most of all in the magnets Fe and FeSn, at 1.7 and 2.6 times the measured."}, "notes": ["BoltzTraP2 interpolated the bands from 147 irreducible k-points. The sums over the Fermi surface are at 300 K, without spin–orbit coupling. The plasma frequency is Drude's, unscreened. All electrons are taken to have one mean free path λ, which isn't calculated. Correlations that make electrons heavier are left out."], "structure": {"origin_choice": 2, "cell": {"a": 4.13, "c": 7.808}, "sites": [["Mg", "2a", 0.75, 0.25, 0], ["Zr", "2c", 0.25, 0.25, 0.3541], ["Sn", "2c", 0.25, 0.25, 0.7269]], "relaxed_in": "r²SCAN", "starting_structure": "a calculated one from the Alexandria database"}, "values": {"plasma_frequency_eV": 3.24, "rms_fermi_velocity_1e5_m_per_s": 4.66, "resistivity_times_mean_free_path_1e-16_ohm_m2": 23.1, "lowest_plasma_frequency_eV": 2.58, "highest_plasma_frequency_eV": 4.27, "resistivity_times_mean_free_path_along_best_axis_1e-16_ohm_m2": 15.3, "resistivity_times_mean_free_path_along_worst_axis_1e-16_ohm_m2": 31.2}, "ground_state": {"method": "r²SCAN", "program": "dft", "energy_above_hull_meV_per_atom": 77, "magnetic_order": "none"}, "notes_on_the_results": {"notes": ["The plasma frequency is 2.58 eV in the ab plane and 4.27 along c, with a root mean square of 3.24. On their own k-mesh, these sums have 0.41 states per eV and atom at the Fermi level.", "The resistivity times λ is 31.2 × 10⁻¹⁶ Ω m² in the ab plane and 15.3 along c, with a harmonic mean of 23.1."]}, "run_times": {"this_property": ["r²SCAN single point with band energies, 2 runs (6 atoms, 384 k-points): 14 s (bands at 65 k-points) and 14 s (bands at 147 k-points) on 4 vCPUs (Intel Xeon).", "r²SCAN single point with band energies (6 atoms, 384 k-points, bands at 320 k-points): 12 s on 16 vCPUs (Intel Xeon).", "BoltzTraP2, band interpolation and Boltzmann transport, 2 runs (6 atoms, 5 bands): 4 s (65 irreducible k-points) and 4 s (147 irreducible k-points) on 4 vCPUs (AMD EPYC).", "Together these used 5.6 vCPU-minutes."]}}